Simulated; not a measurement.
{"formula": "C11H7NO2", "space_group": "P-1", "property": "electric field gradients and quadrupole couplings", "method": {"name": "r²SCAN+rVV10", "program": "dft", "known_error": "In our tests on 74 crystals, 83 quadrupole couplings of various elements lay typically 10% from the measured ones, and within 25% four times in five, though small ones can be far off."}, "notes": ["The gradients are for atoms at rest. Vzz is the tensor's principal value of largest size. A coupling is the size of eQVzz/h, for the isotope's tabulated quadrupole moment Q (Stone, IAEA, INDC(NDS)-0833, 2021). A site's number counts its element's sites in the structure's order.", "Our tests had no ²H, and no ¹⁴N in a molecule. Where water or a CH₃, NH₃ or NH₄ group turns, a measured coupling is an average, and can be far smaller."], "caution": "The crystal's structure or ground state is in some doubt; see the notes after the results.", "values": {"sites": {"C1": {"Vzz_1e21_V_per_m2": -2.2, "asymmetry": 0.21}, "C2": {"Vzz_1e21_V_per_m2": -2.73, "asymmetry": 0.27}, "C3": {"Vzz_1e21_V_per_m2": 4.01, "asymmetry": 0.19}, "C4": {"Vzz_1e21_V_per_m2": 2.65, "asymmetry": 0.09}, "C5": {"Vzz_1e21_V_per_m2": 1.92, "asymmetry": 0.24}, "C6": {"Vzz_1e21_V_per_m2": 3.99, "asymmetry": 0.14}, "C7": {"Vzz_1e21_V_per_m2": -3.33, "asymmetry": 0.37}, "C8": {"Vzz_1e21_V_per_m2": 3.35, "asymmetry": 0.69}, "C9": {"Vzz_1e21_V_per_m2": 1.45, "asymmetry": 0.44}, "C10": {"Vzz_1e21_V_per_m2": 4.42, "asymmetry": 0.2}, "C11": {"Vzz_1e21_V_per_m2": 3.38, "asymmetry": 0.62}, "H1": {"Vzz_1e21_V_per_m2": 2.8, "asymmetry": 0.03, "isotope": "2H", "quadrupole_coupling_size_MHz": 0.193, "highest_NQR_line_MHz": 0.147}, "H2": {"Vzz_1e21_V_per_m2": 2.87, "asymmetry": 0.06, "isotope": "2H", "quadrupole_coupling_size_MHz": 0.199, "highest_NQR_line_MHz": 0.152}, "H3": {"Vzz_1e21_V_per_m2": 2.89, "asymmetry": 0.07, "isotope": "2H", "quadrupole_coupling_size_MHz": 0.2, "highest_NQR_line_MHz": 0.153}, "H4": {"Vzz_1e21_V_per_m2": 3.09, "asymmetry": 0.01, "isotope": "2H", "quadrupole_coupling_size_MHz": 0.213, "highest_NQR_line_MHz": 0.16}, "H5": {"Vzz_1e21_V_per_m2": 2.81, "asymmetry": 0.04, "isotope": "2H", "quadrupole_coupling_size_MHz": 0.194, "highest_NQR_line_MHz": 0.148}, "H6": {"Vzz_1e21_V_per_m2": 2.62, "asymmetry": 0.06, "isotope": "2H", "quadrupole_coupling_size_MHz": 0.181, "highest_NQR_line_MHz": 0.139}, "H7": {"Vzz_1e21_V_per_m2": 2.54, "asymmetry": 0.07, "isotope": "2H", "quadrupole_coupling_size_MHz": 0.176, "highest_NQR_line_MHz": 0.135}, "O1": {"Vzz_1e21_V_per_m2": -17.7, "asymmetry": 0.36, "isotope": "17O", "quadrupole_coupling_size_MHz": 11.0, "highest_NQR_line_MHz": 3.21}, "O2": {"Vzz_1e21_V_per_m2": -15.0, "asymmetry": 0.04, "isotope": "17O", "quadrupole_coupling_size_MHz": 9.29, "highest_NQR_line_MHz": 2.78}, "N": {"Vzz_1e21_V_per_m2": -8.1, "asymmetry": 0.19, "Vzz_axis": "at 87° to its shortest bond (to C)", "isotope": "14N", "quadrupole_coupling_size_MHz": 4.01, "highest_NQR_line_MHz": 3.19}}}, "structure": {"cell": {"a": 6.988, "b": 7.905, "c": 8.416, "alpha": 79.38, "beta": 84.93, "gamma": 63.55}, "sites": [["C", "2i", 0.0488, 0.3019, 0.3466], ["C", "2i", 0.1322, 0.6242, 0.6046], ["C", "2i", 0.1313, 0.1995, 0.7806], ["C", "2i", 0.1663, 0.0219, 0.747], ["C", "2i", 0.1726, 0.2239, 0.9326], ["C", "2i", 0.2451, 0.8609, 0.8667], ["C", "2i", 0.2499, 0.0633, 0.0505], ["C", "2i", 0.2687, 0.2098, 0.2898], ["C", "2i", 0.2863, 0.883, 0.0178], ["C", "2i", 0.3632, 0.746, 0.1654], ["C", "2i", 0.3734, 0.865, 0.2902], ["H", "2i", 0.0706, 0.3232, 0.6862], ["H", "2i", 0.1342, 0.0088, 0.6275], ["H", "2i", 0.1452, 0.364, 0.9544], ["H", "2i", 0.2936, 0.5574, 0.5628], ["H", "2i", 0.2757, 0.7208, 0.8432], ["H", "2i", 0.311, 0.3121, 0.207], ["H", "2i", 0.3794, 0.1547, 0.3912], ["O", "2i", 0.4093, 0.5766, 0.1978], ["O", "2i", 0.4295, 0.8055, 0.4299], ["N", "2i", 0.3054, 0.049, 0.2102]], "relaxed_in": "r²SCAN+rVV10", "starting_structure": "a measured one from the Crystallography Open Database"}, "ground_state": {"method": "r²SCAN+rVV10", "program": "dft", "energy_above_hull_meV_per_atom": 343, "magnetic_order": "none"}, "notes_on_the_results": {"notes": ["By Löwdin's projections, N's p orbital along the axis of Vzz holds 1.56 electrons, and the two across it 1.18 each on average. These counts move charge from anions to cations, so they compare only between sites with like neighbours, and to about 0.03 electron. In our tests such counts followed large changes of a gradient, but not always those of about 10%.", "The remaining notes are on the crystal's structure and ground state.", "In our tests on crystals of molecules, so narrow a gap in r²SCAN+rVV10 was typically 25 to 40% narrower than HSE06's, which may itself be too narrow."]}, "run_times": {"this_property": ["r²SCAN+rVV10 single point with electric field gradients (42 atoms, 120 k-points): 28 s on 16 vCPUs (Intel Xeon).", "r²SCAN+rVV10 single point (42 atoms, 120 k-points): 56 s on 16 vCPUs (Intel Xeon).", "Together these used 22 vCPU-minutes."]}}